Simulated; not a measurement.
{"formula": "K3Cu3Th2S7", "space_group": "Cmcm", "property": "relaxed structure and ground state", "method": {"name": "SCAN", "program": "VASP 6.6.1", "in_general": "The crystal is relaxed with density functional theory in VASP, a plane-wave PAW code, using SCAN, a meta-GGA functional, with spin. DFT starts from a learned potential's guess (PET-MAD or PET-OMat) where that lies near the starting structure, and from the starting structure too where the guess goes far. A few collinear magnetic orders are tried wherever a moment survives, and the relaxation keeps the starting symmetry unless such an order lowers it. All this is at 0 K, for perfectly ordered crystals, without zero-point energy, spin–orbit coupling, a Hubbard U or long-range dispersion forces. VASP gives the energies, forces and stresses, and our own optimiser moves the atoms and the cell, with the stress corrected for the finite cutoff.", "caveats": ["Its structure was published in Pbcn, which lies within 0.1 Å of Cmcm, the group used here."]}, "notes": ["Thorium has no stable isotope, so this crystal is radioactive."], "structure": {"cell": {"a": 4.042, "b": 14.131, "c": 24.593}, "sites": [["K", "4c", 0, 0.0688, 0.25], ["K", "8f", 0, 0.4544, 0.5619], ["Cu", "4c", 0, 0.3409, 0.25], ["Cu", "8f", 0, 0.2624, 0.0371], ["Th", "8f", 0, 0.1906, 0.6417], ["S", "4c", 0, 0.7489, 0.25], ["S", "8f", 0, 0.1426, 0.5318], ["S", "8f", 0, 0.1814, 0.1194], ["S", "8f", 0, 0.4346, 0.173]], "relaxed_in": "SCAN", "starting_structure": "a calculated one from the Materials Project", "before_relaxation": {"space_group": "Cmcm", "cell": {"a": 4.068, "b": 14.262, "c": 24.76}, "sites": [["K", "4c", 0, 0.0692, 0.25], ["K", "8f", 0, 0.4539, 0.5622], ["Cu", "4c", 0, 0.3406, 0.25], ["Cu", "8f", 0, 0.2633, 0.0376], ["Th", "8f", 0, 0.1908, 0.6419], ["S", "4c", 0, 0.7488, 0.25], ["S", "8f", 0, 0.1426, 0.5326], ["S", "8f", 0, 0.1825, 0.12], ["S", "8f", 0, 0.4334, 0.1726]]}}, "values": {"volume_Å3_per_atom": 23.41, "density_g_per_cm3": 4.71, "formation_energy_eV_per_atom": -1.522, "band_gap_eV": 1.61, "least_direct_gap_eV": 1.61, "magnetic_order": "none"}, "measured": ["Measured at an unlisted temperature, in space group Pbcn: a = 4.051 Å, b = 14.023 Å and c = 24.633 Å (Selby et al., Inorganic Chemistry, 2005; COD 4309517). The relaxed volume is 0.4% larger. The relaxed crystal is more symmetric than the measured one: its cell's shape differs by strains of up to 0.6%, and its atoms are displaced by up to 0.07 Å. The measured crystal has twice as many atoms in its primitive cell."], "notes_on_the_results": {"notes": ["Relaxed K₃Cu₃Th₂S₇: space group Cmcm, 30 atoms in the primitive cell, 23.41 Å³ per atom, 4.71 g/cm³", "Neighbours: K1 has 8 S (2 at 3.25, 4 at 3.36 and 2 at 3.58 Å). K2 has 7 S at 3.13 to 3.42 Å and 1 K at 3.31 Å. Cu1 has 4 S (2 at 2.31 and 2 at 2.40 Å) and 4 Th at 3.37 Å [CuS₄ tetrahedron, angles 108 to 115°]. Cu2 has 4 S (1 at 2.33, 1 at 2.40 and 2 at 2.43 Å), 2 Cu at 2.75 Å and 2 Th at 3.34 Å [CuS₄ tetrahedron, angles 106 to 113°]. Th has 6 S (2 at 2.77, 3 at 2.79 and 1 at 2.80 Å) and 4 Cu (2 at 3.34 and 2 at 3.37 Å) [ThS₆ octahedron, angles 86 to 96°]. S1 has 2 Cu at 2.40 Å (115° apart), 2 Th at 2.80 Å and 2 K at 3.25 Å. S2 has 3 Cu (1 at 2.40 and 2 at 2.43 Å), 1 Th at 2.79 Å and 4 K (2 at 3.36 and 2 at 3.42 Å). S3 has 1 Cu at 2.33 Å, 2 Th at 2.77 Å and 3 K (2 at 3.13 and 1 at 3.58 Å). S4 has 1 Cu at 2.31 Å, 2 Th at 2.79 Å and 3 K (1 at 3.15 and 2 at 3.36 Å). The shortest K–Cu distance is 3.64 Å.", "Formation energy: −1.522 eV per atom, from bcc K (space group Im-3m), fcc Cu (space group Fm-3m), fcc Th (space group Fm-3m) and orthorhombic S₈ (space group Fddd).", "Magnetism: no moments survive from a start with parallel spins.", "Band gap (SCAN): 1.61 eV, direct, at the zone-boundary point k = (0, 1, 0). Here k is in the reciprocal axes of the conventional cell."]}, "run_times": {"this_calculation": ["The learned potential PET-MAD, first guess at the structure, which DFT may not use (30 atoms): 20 s on 4 vCPUs (AMD EPYC).", "VASP, SCAN single point, 2 runs (30 atoms): 11 min (12 k-points, spin-polarised, light settings) and 16 min (40 k-points) on 16 vCPUs.", "The learned potential PET-OMat, finite-difference Hessian to precondition DFT's relaxation (30 atoms): 11 s on 4 vCPUs (Intel Xeon).", "VASP, SCAN relaxation (30 atoms, 12 k-points, 4 steps): 98 min on 16 vCPUs (AMD EPYC).", "VASP, SCAN single point with band energies (30 atoms, 20 k-points, bands at 59 k-points): 53 min on 16 vCPUs (Intel Xeon).", "Together these used 47 vCPU-hours."]}}